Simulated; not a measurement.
{"formula": "CsPdF6", "space_group": "R-3m", "property": "magnetic moments under pressure", "method": {"name": "r²SCAN, from cells of slightly less and more volume with the shape and atoms relaxed, at 0 K", "program": "dft", "known_error": "In our tests of r²SCAN on three strongly magnetic metals, the net moment's fall with pressure was within 12% of the measured one in two of them, but three times too small in YFe₂, and in 29 crystals whose d ln m/d ln V was 1 or more, another meta-GGA found no magnetic order in half, and typically differed by a factor of two in the rest."}, "notes": ["The remaining notes are on the crystal's structure and ground state.", "Without a U, r²SCAN can turn an insulating oxide or halide with moments into a metal.", "r²SCAN can give a metal moments that are too large, or that the real one lacks, and can choose the wrong order."], "caution": "Some of these results are doubtful; see the notes after them.", "structure": {"cell": {"a": 7.934, "c": 7.915}, "sites": [["Cs", "3a", 0, 0, 0], ["Pd", "3b", 0, 0, 0.5], ["F", "18h", 0.1109, 0.8891, 0.6386]], "relaxed_in": "r²SCAN", "starting_structure": "a calculated one from the Alexandria database"}, "values": {"log_moment_slope_with_log_volume": 0.01, "hydrostatic_bulk_modulus_GPa": 16.8}, "ground_state": {"method": "r²SCAN", "program": "dft", "energy_above_hull_meV_per_atom": 8, "magnetic_order": "ferromagnetic"}, "notes_on_the_results": {"notes": ["With 2% less and more volume (steps of 0.02 in ln V), and the shape and atoms relaxed, in the same magnetic order, the pressure changes by +0.36 and −0.31 GPa, which is a bulk modulus of 16.8 GPa. Each 1% of volume changes a by 0.31% and c by 0.39%.", "The integral of the spin density's size, which is 0.13 μB per atom, changes by −0.02% when squeezed and by +0.01% when stretched, so d ln m/d ln V is 0.01. The net moment doesn't change.", "Its elastic constants didn't settle whether the structure is mechanically stable, and these results are for it with its symmetry kept.", "The remaining notes are on the crystal's structure and ground state.", "The crystal lies 8 meV per atom above another structure of this formula, one from our own calculations in space group R-3.", "The Pd ions lie on a symmetry axis and, by a rough count from the net moment, may have their d level partly filled. Uniform strains that split it led to no clearly lower state, but no run started from a Jahn–Teller distortion that alternates from ion to ion. So r²SCAN could have missed a gap that needs such a distortion, or an order of the orbitals or charges."]}, "run_times": {"this_property": ["r²SCAN relaxation in a fixed cell, 5 runs (8 atoms, 686 k-points, spin-polarised): from 9 s (3 steps) to 19 s (1 step) on 16 vCPUs, summing to 69 s."]}}